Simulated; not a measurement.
{"formula": "Rb2AsBr5", "space_group": "I4mm", "property": "orbital make-up of the electronic states", "method": {"name": "r²SCAN+rVV10, with Löwdin's projections of the states", "program": "our DFT code", "known_error": "In our tests on 61 crystals, our DFT code and VASP agreed within 0.05 eV on a centre and 1 point on a share nine times in ten, but another choice of orbitals often changes a share by 10 to 60% of itself, and typically moves a centre by 0.1 eV, or by 0.3 for an early metal's d and 0.7 for a metal's p."}, "notes": ["Our DFT code projects the states on free atoms' orbitals, made orthogonal by Löwdin's method, and our own script averages over energy, so counts and shares are approximate.", "A shell's centre is the mean energy of the middle 80% of its filled states, over all its element's atoms, and its marks are the means around their 10% and 90% points. Its count includes its share of the bonds, so a formally empty shell has one too.", "Energies are from the valence-band top, and states are counted down to −17 eV. A shell may have gaps between its marks, so its centre is a mean and needn't be a level. Weight in a distant band can pull a mark far out, and the centre too.", "The shares of the highest filled and the lowest empty state are means over any states that are degenerate with them. Those within 0.3 eV can differ, since a flatter band nearby can outweigh that state.", "The rest of the states lies in shells that aren't named, such as most elements' outer s, or in no orbital, as between the atoms. Most metals' empty p shells aren't projected on, so their neighbours' counts and shares take in part of that weight.", "These states are calculated without spin–orbit coupling, which would split Br 4p and Rb 4p.", "The remaining notes are on the crystal's structure and ground state.", "The gap of a halide in r²SCAN+rVV10 is typically 25 to 35% too narrow, by our tests."], "values": {"filled_shells": {"Rb 4p": {"electrons_per_atom": 6.0, "centre_eV": -9.64, "lower_mark_eV": -9.7, "upper_mark_eV": -9.6}, "As 4s": {"electrons_per_atom": 1.9, "centre_eV": -9.6, "lower_mark_eV": -15.2, "upper_mark_eV": -1.1}, "As 4p": {"electrons_per_atom": 2.5, "centre_eV": null, "lower_mark_eV": null, "upper_mark_eV": -2.6}, "Br 4p": {"electrons_per_atom": 5.4, "centre_eV": -1.63, "lower_mark_eV": -3.7, "upper_mark_eV": -0.6}}, "shares_within_0.3_eV_of_the_valence_band_top_percent": {"Br 4p": 82, "As 4s": 13, "As 4p": 4, "the rest": 1}, "shares_within_0.3_eV_of_the_conduction_band_bottom_percent": {"As 4p": 55, "Br 4p": 31, "As 4s": 2, "the rest": 13}, "shares_of_the_highest_filled_state_percent": {"Br 4p": 82, "As 4s": 14, "As 4p": 4, "the rest": 1}, "shares_of_the_lowest_empty_state_percent": {"As 4p": 57, "Br 4p": 28, "As 4s": 1, "the rest": 14}}, "structure": {"cell": {"a": 7.789, "c": 9.278}, "sites": [["Rb", "4b", 0, 0.5, 0], ["As", "2a", 0, 0, 0.2403], ["Br", "2a", 0, 0, 0.9874], ["Br", "8c", 0.241, 0.241, 0.2501]], "relaxed_in": "r²SCAN+rVV10", "starting_structure": "a calculated one from the Open Quantum Materials Database"}, "ground_state": {"method": "r²SCAN+rVV10", "program": "our DFT code", "energy_above_hull_meV_per_atom": 31, "magnetic_order": "none"}, "notes_on_the_results": {"notes": ["Part of As 4p lies far down, among the s bands, which pull its lower mark down to −11.8 eV, and can pull its centre too, which comes out at −4.38 eV, so neither is given as a value.", "The highest energy at which Rb 4p holds most of the states is −9.50 eV, and the next band begins 5.25 eV above that."]}, "run_times": {"this_property": ["Our DFT code, r²SCAN+rVV10 single point with density of states (8 atoms, 5×5×5 k-mesh, 10×10×10 k-mesh for the density of states): 32 s on 16 vCPUs (Intel Xeon)."]}}